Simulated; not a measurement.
{"formula": "RhSbO4", "space_group": "I4_1md", "property": "spin–orbit splittings at the band edges", "method": {"name": "r²SCAN with spin–orbit coupling", "program": "dft", "known_error": "In our tests on 11 semiconductors with no atom heavier than tellurium, r²SCAN's split-off energies were typically 5% under the measured ones (in Carrier and Wei, arXiv:cond-mat/0403409), while its gaps are usually too narrow, and its spin splittings have had only one test against measurement (Sakano et al., arXiv:1205.3005)."}, "notes": ["The bands, and so the gap, were made self-consistent with spin–orbit coupling, with no atom moved.", "Coordinates of k are in the reciprocal axes of the conventional cell."], "caution": "Some of these results are doubtful; see the notes after them.", "values": {"r²SCAN_gap_without_the_coupling_eV": 0.74, "r²SCAN_gap_with_the_coupling_eV": 0.74, "valence_top_at": "near k = (0, 0, 0.58)", "conduction_bottom_at": "Γ", "valence_spin_splitting_meV": 0, "conduction_spin_splitting_meV": 0, "conduction_spin_splitting_coefficient_α_eV_Å": 0.07}, "structure": {"cell": {"a": 6.553, "c": 6.245}, "sites": [["Rh", "4a", 0, 0, 0], ["Sb", "4a", 0, 0, 0.4926], ["O", "8b", 0, 0.192, 0.7406], ["O", "8b", 0, 0.1924, 0.2511]], "relaxed_in": "r²SCAN", "starting_structure": "a calculated one from the Materials Project"}, "ground_state": {"method": "r²SCAN", "program": "dft", "energy_above_hull_meV_per_atom": 0, "magnetic_order": "none"}, "notes_on_the_results": {"notes": ["r²SCAN's gap with the coupling, 0.74 eV, is well under HSE06's with spin–orbit coupling, 1.98, which can make the spin splittings many times too large.", "Without the coupling, neither edge is a threefold level that lies clear of the other bands, so no split-off energy is given.", "Spins at the valence edge: the band's two branches lie within 1 meV of each other. The edge is a valley away from the k-points at which time reversal makes them meet, so it has no linear coefficient. Of such points the band comes nearest to the edge at Γ, 143 meV lower, near which its branches part by 2αk, with α of 0.15 eV Å across [0 0 1] and next to nothing along it.", "Spins at the conduction edge: the band's two branches lie within 1 meV of each other. Near Γ they part by 2αk, with a linear coefficient α of 0.07 eV Å across [0 0 1] and next to nothing along it. The spins circle round the point at right angles to k, in Rashba's pattern. Their component along any one axis makes up at most 50% of their squared length, with each direction of k weighted by its splitting squared. Rashba's pattern makes up 100% of the spins' squared length, with the same weights.", "The remaining notes are on the crystal's structure and ground state.", "An estimate puts this formula's other structure higher. It rests on a stored DFT result in the DFT code's r²SCAN+D4, shifted by a fit to the scale of the DFT code's r²SCAN. Only the shift depends on a structure that a learned potential relaxed.", "In our tests on compounds of Rh, Ir, Pd, Pt or Au with oxygen or a halogen, so narrow a gap in r²SCAN was typically 45 to 65% narrower than HSE06's, which may itself be too wide."]}, "run_times": {"this_property": ["r²SCAN+SOC single point with band energies (12 atoms, 5×5×5 k-mesh, with a search for the band edges over many further k-points): 20 s on 16 vCPUs (AMD EPYC)."]}}